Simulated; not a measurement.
{"formula": "HfMo2O8", "space_group": "C2/c", "property": "point defect", "of": {"defect": "C on O's site", "site": ["O", "8f", 0.1534, 0.1644, 0.9381]}, "method": {"name": "HSE06 supercell at one k-point, with the atoms held where r²SCAN left them after a search in PBEsol, and corrected for its size", "program": "VASP 6.6.1, with our DFT code for the band gap and the permittivities, and pydefect 0.10.1 for the correction", "known_error": "Only two deep acceptors' levels were checked, which were 0.06 and 0.13 eV deeper than measured."}, "notes": ["VASP then ran HSE06 on seven of the defect's structures and on the perfect cell, with the atoms held. Those are the states that were stable in r²SCAN or might become so, and the hybrid hasn't tested any other charge. The valence-band top is the perfect cell's highest level, moved by r²SCAN's step from its k-point to the true top, and the gap of 4.4 eV is HSE06's by our DFT code. These values leave out spin–orbit coupling, which hardly changes the ground state's gap.", "In such a compound of Mo, HSE06's gap may be too wide as well as too narrow, and the levels' depths err with it.", "The remaining notes are on the crystal's structure and ground state.", "In a wide-gap oxide of Ti, V, Nb, Ta, Mo or W, the gap in r²SCAN is typically 0 to 15% below the measured edge of absorption, by our tests."], "caution": "Some of these results are doubtful; see the notes after them.", "values": {"host_band_gap_eV": 4.38, "stable_charges": null, "transition_levels": [{"charges": "+4/+2", "above_valence_band_eV": 2.68, "below_conduction_band_eV": 1.69}, {"charges": "+2/+1", "above_valence_band_eV": 3.05, "below_conduction_band_eV": 1.33}, {"charges": "+1/0", "above_valence_band_eV": 3.56, "below_conduction_band_eV": 0.82}, {"charges": "0/-2", "above_valence_band_eV": null, "below_conduction_band_eV": null}]}, "structure": {"cell": {"a": 11.453, "b": 7.882, "c": 7.444, "beta": 122.28}, "sites": [["Hf", "4e", 0, 0.0192, 0.25], ["Mo", "8f", 0.2179, 0.278, 0.7577], ["O", "8f", 0.0931, 0.1127, 0.58], ["O", "8f", 0.1333, 0.4629, 0.6639], ["O", "8f", 0.1451, 0.2034, 0.2873], ["O", "8f", 0.1534, 0.1644, 0.9381]], "relaxed_in": "r²SCAN", "starting_structure": "a calculated one from the Materials Project"}, "ground_state": {"method": "r²SCAN", "program": "our DFT code", "energy_above_hull_meV_per_atom": 0, "magnetic_order": "none"}, "notes_on_the_results": {"notes": ["Charges from +4 to −2 were calculated, in a supercell of 88 atoms whose images lie 10.8 Å apart. There, at one mean-value k-point, away from Γ, VASP relaxed 22 defect structures with PBEsol, and then, with r²SCAN, the best at each charge that the defect held. A relaxation stops, often at its first step in the second functional, once it is predicted to gain under 4 meV more in the first or 8 meV in the second, and that gain is counted. One that runs out of steps may have up to 50 meV left. The size correction (after Kumagai and Oba) uses a static permittivity of 10.8 to 15.3 by axis. Of three sites it is on the one that is lowest at a charge of −2, by 0.09 and 0.31 eV in PBEsol. Its other charges were started only there, and on another site its levels may differ. Of the four sites that O has, only three were calculated.", "The study in r²SCAN has these doubts. At a charge of −2, but for the move of the conduction-band bottom to HSE06's, electrons are bound hardly more deeply than in the perfect crystal, if at all, and may lie on the host. So that charge isn't counted. Whether a charge more negative than 0 is stable isn't known, since that turns on an energy that this method can't give. The hybrid ran only on its structures, so a level beside a charge of −2 isn't settled here either.", "As the Fermi level rises through the gap, the defect's charge seems to go from +4 to +2, then +1, then 0, then −2. (+4/+2) lies 2.68 eV above the valence-band top and 1.69 eV below the conduction-band bottom. It takes more than one electron at once (negative U), and there the charge +3 lies 0.10 eV higher. (+2/+1) lies 3.05 eV above the valence-band top and 1.33 eV below the conduction-band bottom. (+1/0) lies 3.56 eV above the valence-band top and 0.82 eV below the conduction-band bottom. (0/−2) isn't settled, and came out 3.65 eV above the valence-band top and 0.72 eV below the conduction-band bottom. It takes more than one electron at once, but there the charge −1 lies 0.09 eV higher, so near that a negative U isn't shown.", "Counting from the valence-band top, the study from r²SCAN's energies, in the same gap, has (+4/+3) at 2.26 eV; (+3/+2) at 2.57 eV; (+2/+1) at 2.91 eV; (+1/0) at 3.42 eV; (0/−2) at 3.55 eV. Not all of that study's levels are settled.", "At a charge of −2, it has 2 Mo at 1.90 to 1.97 Å, 1 Hf at 2.18 Å and 2 O at 2.37 to 2.57 Å, where O had 2 Mo at 1.99 to 2.05 Å, 1 Hf at 2.12 Å and 2 O at 2.32 to 2.41 Å. At a charge of 0, it has 1 O at 1.41 Å and 2 Mo at 1.95 to 2.01 Å, where O had 2 Mo at 1.99 to 2.05 Å, 1 Hf at 2.12 Å and 2 O at 2.32 to 2.41 Å (of which 1 Hf is now 3.40 Å away and 1 O is now 2.98 Å away), and lies 1.2 Å off the site. At a charge of +1, with one unpaired electron and 85% of the atoms' spin on one C, two O and one Mo, it has 1 O at 1.32 Å and 2 Mo at 2.06 to 2.14 Å, where O had 2 Mo at 1.99 to 2.05 Å, 1 Hf at 2.12 Å and 2 O at 2.32 to 2.41 Å (of which 1 Hf is now 3.53 Å away and 1 O is now 3.06 Å away), and lies 1.3 Å off the site, and one Mo atom has moved 0.8 Å away from the defect's site. At a charge of +2, it has 1 O at 1.26 Å and 1 Mo at 2.21 Å, where O had 2 Mo at 1.99 to 2.05 Å, 1 Hf at 2.12 Å and 2 O at 2.32 to 2.41 Å (of which 1 Hf is now 3.51 Å away, 1 Mo is now 2.23 Å away and 1 O is now 3.08 Å away), and lies 1.2 Å off the site, and one Mo atom has moved 1.0 Å away from the defect's site. At a charge of +4, it has 3 O at 1.35 to 1.45 Å, where O had 2 Mo at 1.99 to 2.05 Å, 1 Hf at 2.12 Å and 2 O at 2.32 to 2.41 Å (of which 1 Hf is now 2.74 Å away, 2 Mo are now 2.21 to 3.68 Å away and 2 O are now 3.08 to 3.14 Å away), and lies 1.6 Å off the site, and 2 O atoms have moved 0.7 to 0.9 Å towards the defect's site.", "At a charge of +2, HSE06 leaves a force of 0.9 eV/Å, net of any in the perfect cell, on an atom, so that state might gain up to some tenths of an eV by relaxing.", "No charge more positive than +4 was calculated, though it may reach one, so a level may be missing. Only the nearest neighbours are listed, so longer bonds may be left out.", "Another form of this crystal is 3 meV per atom lower, so this one may be unstable to a distortion that this supercell can't hold."]}, "run_times": {"this_property": ["Our DFT code, r²SCAN single point (22 atoms, 36 k-points): 14 s on 4 vCPUs (AMD EPYC).", "Our DFT code, HSE06 single point with band energies (22 atoms, 3×3×3 k-mesh, bands at 3 k-points): 88 s on 16 vCPUs (AMD EPYC).", "Our DFT code, r²SCAN single point with band energies (22 atoms, 75 k-points, bands at 4 k-points): 17 s on 4 vCPUs (AMD EPYC).", "Our DFT code, r²SCAN DFPT Γ-point phonons, permittivity and Born charges with their ground state (22 atoms, 36 k-points, further k-points of its own for the field's response): 57 s on 16 vCPUs (AMD EPYC).", "pydefect, finite-size charge corrections, 31 runs: 2 to 5 s each on 4 vCPUs, summing to 77 s.", "Its runs, timed or not, include those on the perfect crystal, and the semilocal search for the defect's structures."]}}